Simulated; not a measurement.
{"film": "NiSi2", "face": "NiSi₂(111)", "precursor": "Ni(EtCp)2", "co_reactants": ["Si3H8"], "abbreviations": {"EtCpH": "1-ethylcyclopentadiene, C7H10", "EtCp": "ethylcyclopentadienyl, C7H9"}, "about": "A calculated cycle of thermal atomic layer deposition (ALD), in growth on one face of the film itself, so it says nothing of nucleation on another material. Its values are calculated, and use a measurement only where they say so. The precursor and the process may never have been tried, and volatility wasn't calculated. * marks an adsorbed species, (g) a gas and (s) a solid. Formulas show which atoms are joined, and no multiple bonds.", "caveat": "In rev-vdW-DF2's tests of this slab with Cl, CO and an adatom, a finer k-mesh than the energies' moved an energy of adsorption by up to 0.02 eV (2.5%), a wider cell (where the site was the same) by 0.009 eV (1.1%), and more held layers by 0.01 eV (1.2%), where the percentages are of those energies' mean size.", "series": ["Thermal ALD on NiSi₂(111) with Si3H8, in which the metal's precursor changes", "Thermal ALD on NiSi₂(111) from Ni(EtCp)2, in which the co-reactant changes", "Thermal ALD from Ni(EtCp)2 and Si3H8, in which the film or its face changes"], "conditions": "Ni(EtCp)2 at 10 Pa for 2 s, then Si3H8 at 100 Pa for 10 s, each followed by 5 s in vacuum.", "method": {"slab": "The slab was cut from the crystal at rev-vdW-DF2's lattice (a = 5.437 Å), and is 10.9 Å thick, with its lowest 50% of atoms held and Si outermost. In rev-vdW-DF2 it had the lowest surface energy of 18 endings of 9 low-index faces that aren't polar, each in its smallest cell, at chemical potentials midway between those of the film's equilibria with its two neighbouring solids.", "dft": "Plane-wave PAW DFT in our DFT code. Each adsorbed fragment and each step was calculated alone on a slab about 11 to 14 Å wide. Learned potentials proposed poses and paths, and rev-vdW-DF2 gave the structures and the adsorbates' harmonic vibrations. r²SCAN+rVV10, optB88-vdW and RPBE are single points on those. optB88-vdW is close kin to rev-vdW-DF2, so their agreement shows little. RPBE has no dispersion, and can leave a molecule unbound on those structures, which acts as a false barrier to its landing, so its kinetics means little for bulky precursors.", "network": "The steps were listed by rule: the loss of each ligand, the scissions of small fragments, chosen transfers of H and of ligands, and the ways to volatile products. A step outside that list may be faster. A metal complex or silane that any of our cycles doses is taken only in the pose in which it lands, even where a step makes it on the face. Some have a form that is lower by 0.2 to about 2 eV, so such a step can be far too slow. A larger ligand breaks down only by the one or two routes that a rough search with the learned potential PET-MAD found easiest, and takes H in one order. That choice matters: for one Ru precursor, adding other cycles' carbon fragments cut the growth 7 to 600 times, and the precursor's own deposition thousands of times.", "rates": "Harmonic transition-state theory, on the adsorbates' own modes less a saddle's lowest, with those under 50 cm⁻¹ raised to that, and ideal gases with their full entropy. There's no tunnelling, and equivalent paths count once. Diffusion and a molecule's landing in its adsorbed state are assumed to have no barrier. An atom joins or leaves a solid, with no barrier, as a bare adatom. On a flat face a lone one usually lies well above the solid, so the last ligand may leave more easily at a real step or island. A metal atom can also do so with one of the face's O, as at a kink, and in a further run with one halogen. Either can give etching, which may or may not be real. Where DFT's layers of a compound film's own elements, or of Al or Zn, gather into islands, atoms also pass straight between those and the solids, which can speed etching as well as growth, though a step's values are a lone adatom's. Other atoms first have to leave theirs.", "simulation": "Our own mean-field rate equations, with 15 sites a nm² and nothing fitted to measurements, ran from the clean face for up to 100 cycles. Residues can go on building up for thousands, so even a growth that isn't marked as still changing may later fall, or stop. By-products never return, one with a metal, Si or B but no C or H leaves no faster than its vapour pressure in that functional allows (where it isn't also a reactant, and the calculated solids and 100 Pa of O2 can make it up; RPBE's is often many powers of ten above the others', and can give false etching), and the face keeps its structure. In a cycle, residues stay on top and block the face, and a solid that their chemical potentials favour is only noted. The precursor was also run by itself, on the steps that all its cycles on this face share, and once more with its metal's carbides, nitrides, oxides and phosphides free to grow and one atomic layer of the film within reach. Any carbon of its own can also become graphite, with no barrier, in a third such run, and in no other. In those three its own O, and its N except on a nitride, are crowded as its other fragments are. No other solid has a surface of its own, so the model can miss the growth of an oxide that ends a real window. The cycles ended sooner only where they repeated exactly, or were very slow to integrate. Any others are marked as still changing if their deposit varied by over 5% plus 0.005 atoms a nm² in the last 30, unless they swing. A swing's mean can depend on the time steps. The metal and each calculated compound of the film's two elements can grow, with no barrier to nucleation or to mixing, though a bare metal atom reaches a compound only through its pure solid, and one atomic layer of the earlier film can react in each cycle, or in the whole of a reactant's run by itself. Many windows rest on that depth. Si or B that nothing takes up stays adsorbed, so its dose limits itself by assumption. Bare foreign adatoms that are under 1e-20 a site name no solid, unless the face also holds islands of them, or bare carbon chains.", "crowding": "A fragment's binding weakens as in DFT's layers of it, or of one with the same two or more atoms other than H, and steeply beyond the densest, which a small cell can make too sharp for a large ligand. Any other, and NH3, is raised by the layer's spreading pressure times its van der Waals footprint, and if it's volatile by at most its binding. Any attraction in DFT's layers is left out, unless single atoms gather into islands. A gas with a calculated vapour pressure counts as volatile above 1e-4 Pa, a sharp switch that can itself start or stop the growth. Only this cycle's own layers lend their curves, so another cycle on this face may crowd the same fragment differently. A molecule that may lie on top of the layer takes almost no room, so one that evaporates slowly can pile up past a layer. A metal complex's saddle is raised as its reactants are, and any other by the mean of its two sides. There are no hydrogen bonds between unlike species, so NH3 and H2O are hindered too much. In 5678 of our rev-vdW-DF2 calculations of a fragment or a saddle in a layer of another, made after this rule was chosen, the mean rise was 0.52 eV, and 0.80 eV by this rule, whose mean error was 0.50 eV (77% of the rises' mean size). 40% of those layers were of O, CO, Cl or F, and 75% on pure metals. A full layer can jam, since a step's products need their whole size in it, which can give a false lack of growth. Growth can be very sensitive to those sizes: making one residue 7% smaller cut one cycle's a hundredfold, and giving fragments that differ only in H their own sizes, in place of one, moved some onsets by over 200 K, in several functionals alike. The model also assumes that H crowds only H, that bare metal atoms crowd only each other, that a co-reactant's own O, N, halogen, Si, B, Al or Zn species crowd only each other (but for O beside a halide or oxide precursor), and that all the rest crowd each other. In DFT's layers those groups do crowd each other. The assumption stands in for a real layer's defects and for reactions on top of it, so the groups' amounts can add up to more than a real face holds. One further run has a single group. Where a layer was calculated in two cells, and its lone fragment binds more strongly in the wider one than in the narrower, that gain is left out, as is any smaller repulsion."}, "checks_against_measurements": ["This model missed our pass mark against published processes (70% of each outcome right, and temperatures within 50 K, better than guessing their median and 75% in order). So did an earlier version, whose cases guided its changes. It ran at its own doses, on flat faces, and is fitted to no case, but wasn't built blind to any. Growth counted, self-limited or not, at any temperature that the paper tried, unless one foreign solid stayed favoured. The figures are rev-vdW-DF2's. Its new cases are too few for a pass. Of 6 processes that grew the metal, it grew it in 3, but all of those are just old cases with one more dose. In 6 that grew an oxide or a nitride, it grew no metal, but nothing else either. For 7 precursors, its temperatures of decomposition were a mean 219 K from the published ones (42% of the absolute temperature; +162 K with its sign), or 120 K (23%; +40 K) if their carbon can become graphite, against 85 K for guessing their median. Many of the published ones are only upper bounds, and one is disputed. On the old cases, which are no test of the changes, it grew the metal in 19 of the 24 that did (RPBE in 4, and rev-vdW-DF2 in 2 if every adsorbate crowds every other), and wrongly in 3 of the 11 that didn't. It was off by 78 K (16%; +58 K) in 18 lowest reported temperatures of growth, against 47 K for guessing, and by 267 K (50%; +255 K) in 8 of decomposition, or 126 K (24%; +37 K) with graphite, against 86 K. Temperatures outside 50 to 650 °C count as those ends, and without graphite 9 of the 15 precursors didn't decompose below 650 °C. Most of the processes that grew the metal burn the ligands of Ru, Rh or Ir, and none confirms the model's growth from a chloride, or of a silicide or an aluminide.", "Against the tabulated enthalpies of 26 whole reactions of 12 precursors (halides, carbonyls and RuO₄), for each molecule of precursor, the mean absolute error was 1.57 eV (47% of the mean size) in rev-vdW-DF2, 1.59 (47%) in r²SCAN+rVV10, 1.94 (57%) in optB88-vdW and 1.76 (52%) in RPBE. Every one was too far uphill in every method, so the methods' spread doesn't show this error. VASP repeated three of them in all but RPBE, and was a further 0.05 to 0.36 eV uphill (2% to 13% of the error). In rev-vdW-DF2, 93 differences between them of over 0.3 eV (5.1 on average) were 15% off, and 95% had the right sign. So rev-vdW-DF2 missed our pass mark (0.5 eV and 15%). For 3 that burn two precursors' ligands, the mean absolute error was 5.53 eV (8.9% of the mean size) in rev-vdW-DF2, 4.46 (7.1%) in r²SCAN+rVV10, 5.67 (9.1%) in optB88-vdW and 4.88 (7.8%) in RPBE. So rev-vdW-DF2 missed our pass mark (the same).", "Against 15 barriers of small molecules on Ru, Rh, Ir and NiAl, derived from measurements (three are those of functionals that match molecular beams, one of them RPBE), the mean absolute error was 0.41 eV (46% of the mean size) in rev-vdW-DF2, 0.50 (55%) in r²SCAN+rVV10, 0.35 (39%) in optB88-vdW and 0.16 (18%) in RPBE. On average rev-vdW-DF2 put the 7 from the gas 0.56 eV (77%) too low, the 5 splittings on the surface 0.29 eV (31%) too low and the 3 recombinations 0.28 eV (22%) too high. In rev-vdW-DF2, 29 differences between them of over 0.2 eV (0.87 on average) were 58% off, and 86% had the right sign. So rev-vdW-DF2 missed our pass mark (0.2 eV and 25%, with differences under 50% off and 85% right in sign). RPBE met it. Trends between faces are barely tested. No measured case had a halogen, a precursor or a large ligand, or was on Mo or a silicide.", "Against 9 binding energies of H, O and small molecules on Ru, Rh and Ir, derived from measurements, the mean absolute error was 0.33 eV (29% of the mean size) in rev-vdW-DF2, 0.49 (43%) in r²SCAN+rVV10, 0.33 (29%) in optB88-vdW and 0.29 (25%) in RPBE. In rev-vdW-DF2, all of them were too strong. RPBE's error is mostly that of NH₃ and two alkanes, which it binds too weakly or not at all. In rev-vdW-DF2, 7 differences between them of over 0.2 eV (0.61 on average) were 25% off, and 100% had the right sign. So rev-vdW-DF2 missed our pass mark (0.2 eV and 25%, with differences under 50% off and 85% right in sign). Trends between faces are barely tested. No measured case had a halogen, a precursor or a large ligand, or was on Mo or a compound."], "this_network": {"fragments": 67, "steps": {"with a saddle": 82, "with no saddle on their lowest proposed path": 2, "with an estimated top": 3}, "layers": 11}, "how_steps_are_given": "Each functional's list is the reaction energy and the barrier (electronic, in eV), and log10 of the rate constant per second at 200, 300 and 400 °C. All are for the bare face, and count from reactants that lie apart, so crowding changes them. A rate is the constant times each reactant's coverage, and a landing's is for one site at its dose's pressure. The bonds and the prefactor are rev-vdW-DF2's, and the prefactor goes with the electronic barrier at 300 °C. The lists of fastest steps rank only scissions, chosen transfers and desorption, and not additions or most other reverse steps, which may be faster.", "cycle": {"simulation": "rev-vdW-DF2's at 150 °C", "outcome": "growth; the deposit rises steeply with a longer dose of Ni(EtCp)2, to several layers", "its last cycle's balance for each Ni atom, to two figures, without traces but with side reactions, which an endless supply of gas can make huge": "Ni(EtCp)2(g) + 0.67 Si3H8(g) → NiSi2(s) + 0.48 cyclo[C(CH2CH3)CH2CH2CH2CH](g) + 0.62 EtCpH(g) + 0.9 cyclo[C(CHCH3)CHCHCHCH](g) + 2.1 H2(g)", "route": "One closed route along that cycle's net flows, for one unit of NiSi2. Others run beside it, so its net reaction needn't be the balance.", "net": {"reaction": "Ni(EtCp)2(g) + 2/3 Si3H8(g) → NiSi2(s) + EtCpH(g) + cyclo[C(CHCH3)CHCHCHCH](g) + 8/3 H2(g)", "electronic energy, and free energy at 200, 300 and 400 °C with each gas at 1 bar, in eV": {"rev-vdW-DF2": [-1.28, -3.09, -3.42, -3.76], "r²SCAN+rVV10": [-0.81, -2.62, -2.96, -3.3], "optB88-vdW": [-1.0, -2.81, -3.15, -3.49], "RPBE": [-1.12, -2.93, -3.26, -3.6]}, "agreement": "The functionals agree on the sign at 300 °C, where they differ by up to 0.46 eV, or 14% of its mean size.", "by_other_methods": {"about": "Enthalpy at 298 K, partly from measurement. The gases and the solid's free atoms are in each method, in Gaussians, with rev-vdW-DF2's vibrations. The atoms condense by their elements' measured enthalpies of sublimation (CRC Handbook, 2000), and a compound forms from its elements in rev-vdW-DF2. It has no spin–orbit coupling, whose lowering of a heavy atom would put deposition further downhill. No rate or simulation uses it. Against the tabulated enthalpies of 12 reductions of gaseous halides and oxides by H₂, the mean absolute error was 0.46 eV (20% of the mean size) in ωB97M-V, 0.55 (23%) in ωB97M(2) and 0.35 (15%) in CCSD(T). So ωB97M-V missed our pass mark (0.5 eV and 15%). On the 26 reactions by which the slabs' methods were checked, the mean absolute error was 0.72 eV (21% of the mean size) in ωB97M-V, 0.85 (25%) in ωB97M(2) and 0.32 (9.4%) in CCSD(T). On the 3 that burn ligands, the mean absolute error was 1.68 eV (2.7% of the mean size) in ωB97M-V, 1.68 (2.7%) in ωB97M(2) and 0.32 (2.1%) in CCSD(T) (on the 1 that gave a value). No scored case had Rh or Ir. The double hybrid ωB97M(2) can break down on Ni and Co complexes: it gives 4.0 eV for Ni(CO)4 → Ni + 4 CO, over twice CCSD(T)'s 1.9. No scored case had Co.", "enthalpy_at_25_°C_eV": {"ωB97M-V": -1.17, "ωB97M(2)": -0.3}}}, "doses": [{"dose": "Ni(EtCp)2", "sum": "Ni(EtCp)2(g) + 2 Si* → NiSi2(s) + EtCpH(g) + cyclo[C(CHCH3)CHCHCHCH](g)", "steps": [{"step": "Ni(EtCp)2(g) → Ni(EtCp)2*", "rev-vdW-DF2": [-1.56, 0.0, 3.7, 3.7, 3.6], "r²SCAN+rVV10": [-1.45, 0.0, 3.7, 3.7, 3.6], "optB88-vdW": [-1.65, 0.0, 3.7, 3.7, 3.6], "RPBE": [-0.11, 0.0, -3.0, -3.0, -2.9]}, {"step": "Ni(EtCp)2* → Ni(cyclo[C(CHCH3)CHCHCHCH])(EtCp)* + H*", "rev-vdW-DF2": [-1.51, 0.62, 8.2, 9.0, 9.7], "r²SCAN+rVV10": [-1.64, 0.68, 7.5, 8.5, 9.2], "optB88-vdW": [-1.59, 0.62, 8.1, 9.0, 9.7], "RPBE": [-0.67, 0.62, 8.2, 9.1, 9.7], "bonds_at_the_saddle": "C–H 1.62 Å", "log10_prefactor": 14.5}, {"step": "Ni(cyclo[C(CHCH3)CHCHCHCH])(EtCp)* → Ni(EtCp)* + cyclo[C(CHCH3)CHCHCHCH]*", "rev-vdW-DF2": [-0.72, 0.05, 12.0, 12.1, 12.2], "r²SCAN+rVV10": [-0.71, 0.05, 12.0, 12.1, 12.2], "optB88-vdW": [-0.6, 0.04, 12.1, 12.2, 12.3], "RPBE": [-0.84, 0.02, 12.4, 12.4, 12.4], "bonds_at_the_saddle": "Ni–C 2.87 Å", "log10_prefactor": 12.5}, {"step": "Ni(EtCp)* → Ni* + (EtCp)*", "rev-vdW-DF2": [0.32, 0.7, 5.7, 6.9, 7.8], "r²SCAN+rVV10": [0.36, 0.81, 4.5, 6.0, 7.0], "optB88-vdW": [0.27, 0.67, 6.0, 7.2, 8.1], "RPBE": [0.17, 0.68, 5.9, 7.2, 8.0], "bonds_at_the_saddle": "Ni–C 2.74 Å", "log10_prefactor": 13.1}, {"step": "(EtCp)* + H* → EtCpH*", "rev-vdW-DF2": [-0.22, 0.86, 4.4, 5.9, 7.0], "r²SCAN+rVV10": [-0.17, 0.94, 3.5, 5.2, 6.4], "optB88-vdW": [-0.15, 0.93, 3.7, 5.3, 6.5], "RPBE": [-0.07, 0.86, 4.4, 5.9, 7.0], "bonds_at_the_saddle": "C–H 1.50 Å", "log10_prefactor": 13.5}, {"step": "EtCpH* → EtCpH(g)", "rev-vdW-DF2": [1.46, 1.46, 4.0, 6.6, 8.3], "r²SCAN+rVV10": [1.63, 1.63, 2.2, 5.1, 7.0], "optB88-vdW": [1.51, 1.51, 3.5, 6.1, 7.9], "RPBE": [0.21, 0.21, 13.0, 13.1, 13.1], "log10_prefactor": 19.4}, {"step": "cyclo[C(CHCH3)CHCHCHCH]* → cyclo[C(CHCH3)CHCHCHCH](g)", "rev-vdW-DF2": [2.21, 2.21, -4.0, 0.0, 2.8], "r²SCAN+rVV10": [2.45, 2.45, -6.5, -2.1, 1.0], "optB88-vdW": [2.22, 2.22, -4.1, -0.1, 2.7], "RPBE": [0.88, 0.88, 10.2, 11.7, 12.7], "log10_prefactor": 19.4}, {"step": "Ni* → Ni(s)", "reaction_energy_eV": {"rev-vdW-DF2": 0.28, "r²SCAN+rVV10": 0.28, "optB88-vdW": 0.23, "RPBE": 0.4}}, {"step": "1/2 Ni(s) + Si* → 1/2 NiSi2(s)", "times": "2", "reaction_energy_eV": {"rev-vdW-DF2": -0.59, "r²SCAN+rVV10": -0.73, "optB88-vdW": -0.47, "RPBE": -0.49}}]}, {"dose": "Si3H8", "sum": "2/3 Si3H8(g) → 8/3 H2(g) + 2 Si*", "steps": [{"step": "Si3H8(g) → Si3H8*", "times": "2/3", "rev-vdW-DF2": [-0.53, 0.0, 4.9, 4.9, 4.8], "r²SCAN+rVV10": [-0.51, 0.0, 4.9, 4.9, 4.8], "optB88-vdW": [-0.64, 0.0, 4.9, 4.9, 4.8], "RPBE": [0.29, 0.29, -2.3, -1.5, -1.0]}, {"step": "Si3H8* → SiH3SiHSiH3* + H*", "times": "2/3", "rev-vdW-DF2": [-0.76, 0.5, 7.9, 8.7, 9.3], "r²SCAN+rVV10": [-0.99, 0.52, 7.7, 8.5, 9.1], "optB88-vdW": [-0.74, 0.55, 7.4, 8.3, 8.9], "RPBE": [-0.73, 0.6, 6.8, 7.8, 8.5], "bonds_at_the_saddle": "Si–H 1.73 Å", "log10_prefactor": 13.1}, {"step": "SiH3SiHSiH3* → SiH3SiH* + SiH3*", "times": "2/3", "rev-vdW-DF2": [-0.3, 0.5, 6.7, 7.6, 8.2], "r²SCAN+rVV10": [-0.39, 0.56, 6.1, 7.1, 7.8], "optB88-vdW": [-0.22, 0.62, 5.4, 6.6, 7.3], "RPBE": [-0.21, 0.68, 4.7, 6.0, 6.9], "bonds_at_the_saddle": "Si–Si 2.51 Å", "log10_prefactor": 12.0}, {"step": "SiH3SiH* → SiH3* + SiH*", "times": "2/3", "rev-vdW-DF2": [-0.28, 0.31, 9.7, 10.2, 10.6], "r²SCAN+rVV10": [-0.32, 0.31, 9.7, 10.2, 10.6], "optB88-vdW": [-0.3, 0.33, 9.4, 10.0, 10.4], "RPBE": [-0.22, 0.33, 9.4, 10.0, 10.4], "bonds_at_the_saddle": "Si–Si 2.67 Å", "log10_prefactor": 12.9}, {"step": "SiH3* → SiH2* + H*", "times": "4/3", "rev-vdW-DF2": [0.04, 0.74, 4.7, 6.0, 6.9], "r²SCAN+rVV10": [-0.04, 0.82, 3.8, 5.2, 6.3], "optB88-vdW": [0.12, 0.84, 3.6, 5.1, 6.1], "RPBE": [0.11, 0.83, 3.7, 5.1, 6.2], "bonds_at_the_saddle": "Si–H 1.59 Å", "log10_prefactor": 12.5}, {"step": "SiH2* → SiH* + H*", "times": "4/3", "rev-vdW-DF2": [-0.1, 0.39, 9.5, 10.1, 10.5], "r²SCAN+rVV10": [-0.14, 0.42, 9.1, 9.8, 10.3], "optB88-vdW": [-0.12, 0.42, 9.2, 9.9, 10.3], "RPBE": [-0.13, 0.37, 9.7, 10.3, 10.7], "bonds_at_the_saddle": "Si–H 1.98 Å", "log10_prefactor": 13.5}, {"step": "SiH* → Si* + H*", "times": "2", "note": "Its lowest proposed path only rose, with no saddle, so the barrier is a lower bound for that path.", "rev-vdW-DF2": [-0.28, 0.14, 11.8, 12.0, 12.2], "r²SCAN+rVV10": [-0.3, 0.19, 11.3, 11.6, 11.8], "optB88-vdW": [-0.32, 0.14, 11.8, 12.0, 12.2], "RPBE": [-0.33, 0.14, 11.8, 12.0, 12.1], "log10_prefactor": 13.2}, {"step": "2 H* → H2*", "times": "8/3", "rev-vdW-DF2": [0.52, 1.32, 0.0, 2.3, 3.9], "r²SCAN+rVV10": [0.79, 1.58, -2.8, 0.0, 1.9], "optB88-vdW": [0.54, 1.36, -0.5, 1.9, 3.5], "RPBE": [0.45, 1.36, -0.5, 1.9, 3.5], "bonds_at_the_saddle": "H–H 1.08 Å", "log10_prefactor": 13.9}, {"step": "H2* → H2(g)", "times": "8/3", "rev-vdW-DF2": [0.05, 0.05, 11.3, 11.2, 11.1], "r²SCAN+rVV10": [0.04, 0.04, 11.4, 11.3, 11.2], "optB88-vdW": [0.06, 0.06, 11.1, 11.1, 11.0], "RPBE": [-0.02, 0.0, 12.0, 11.8, 11.6], "log10_prefactor": 11.6}]}]}, "competing_reactions": {"fastest_steps_of_each_reactant_and_ligand": {"Ni(EtCp)2*": [{"step": "Ni(EtCp)2* → Ni(cyclo[C(CHCH3)CHCHCHCH])(EtCp)* + H*", "values": "as above"}, {"step": "Ni(EtCp)2* → Ni(EtCp)2(g)", "rev-vdW-DF2": [1.56, 1.56, 4.3, 7.1, 8.9], "r²SCAN+rVV10": [1.45, 1.45, 5.4, 8.0, 9.7], "optB88-vdW": [1.65, 1.65, 3.4, 6.2, 8.2], "RPBE": [0.11, 0.11, 13.0, 13.1, 13.1], "log10_prefactor": 20.7}, {"step": "Ni(EtCp)2* → Ni(EtCp)* + (EtCp)*", "note": "Its top isn't a converged saddle, but is held where a learned potential's was.", "rev-vdW-DF2": [-1.87, 0.8, 5.4, 6.8, 7.8], "r²SCAN+rVV10": [-1.85, 0.81, 5.2, 6.7, 7.7], "optB88-vdW": [-1.85, 0.73, 6.1, 7.3, 8.3], "RPBE": [-1.41, 0.77, 5.6, 7.0, 7.9], "log10_prefactor": 13.8}], "Si3H8*": [{"step": "Si3H8* → Si3H8(g)", "rev-vdW-DF2": [0.53, 0.53, 11.4, 12.2, 12.8], "r²SCAN+rVV10": [0.51, 0.51, 11.7, 12.4, 12.9], "optB88-vdW": [0.64, 0.64, 10.3, 11.3, 12.0], "RPBE": [-0.29, 0.0, 13.0, 13.1, 13.1], "log10_prefactor": 16.9}, {"step": "Si3H8* → SiH3SiHSiH3* + H*", "values": "as above"}, {"step": "Si3H8* → SiH3SiH2SiH2* + H*", "rev-vdW-DF2": [-0.71, 0.74, 4.8, 6.1, 7.0], "r²SCAN+rVV10": [-0.94, 0.71, 5.2, 6.4, 7.3], "optB88-vdW": [-0.7, 0.82, 4.0, 5.4, 6.4], "RPBE": [-0.65, 0.87, 3.5, 5.0, 6.0], "bonds_at_the_saddle": "Si–H 1.70 Å", "log10_prefactor": 12.6}], "(EtCp)*": [{"step": "(EtCp)* → cyclo[C(CHCH3)CHCHCHCH]* + H*", "rev-vdW-DF2": [-0.36, 0.75, 5.7, 6.8, 7.6], "r²SCAN+rVV10": [-0.5, 0.72, 5.9, 7.0, 7.8], "optB88-vdW": [-0.33, 0.8, 5.1, 6.3, 7.2], "RPBE": [-0.09, 0.98, 3.2, 4.7, 5.9], "bonds_at_the_saddle": "C–H 1.56 Å", "log10_prefactor": 13.3}]}, "the_precursor_alone": {"about": "One dose and purge of the precursor on the clean face at 400 °C, in rev-vdW-DF2's simulation.", "gases_given_off_less_taken_up_per_nm2": {"cyclo[C(CHCH3)CHCHCHCH](g)": 1600, "Ni(EtCp)2(g)": -820, "H2(g)": 770, "EtCpH(g)": 52, "cyclo[C(CH2CH3)CH2CH2CH2CH](g)": 0.013}, "left_on_each_nm2": {"Ni*": 16, "cyclo[C(CHCH)CCCHCH]*": 0.065}, "one_of_its_routes": "Ni(EtCp)2(g) → Ni(s) + 2 cyclo[C(CHCH3)CHCHCHCH](g) + H2(g)", "steps": [{"step": "Ni(EtCp)2(g) → Ni(EtCp)2*", "values": "as above"}, {"step": "Ni(EtCp)2* → Ni(cyclo[C(CHCH3)CHCHCHCH])(EtCp)* + H*", "values": "as above"}, {"step": "Ni(cyclo[C(CHCH3)CHCHCHCH])(EtCp)* → Ni(EtCp)* + cyclo[C(CHCH3)CHCHCHCH]*", "values": "as above"}, {"step": "Ni(EtCp)* → Ni(cyclo[C(CHCH3)CHCHCHCH])* + H*", "rev-vdW-DF2": [-0.09, 0.93, 5.0, 6.5, 7.6], "r²SCAN+rVV10": [-0.2, 0.99, 4.4, 6.0, 7.2], "optB88-vdW": [-0.13, 0.92, 5.1, 6.6, 7.7], "RPBE": [0.06, 0.94, 4.9, 6.4, 7.5], "bonds_at_the_saddle": "C–H 1.63 Å", "log10_prefactor": 14.7}, {"step": "Ni(cyclo[C(CHCH3)CHCHCHCH])* → Ni* + cyclo[C(CHCH3)CHCHCHCH]*", "rev-vdW-DF2": [0.05, 0.06, 11.7, 11.8, 11.9], "r²SCAN+rVV10": [0.06, 0.09, 11.4, 11.6, 11.7], "optB88-vdW": [0.06, 0.07, 11.7, 11.8, 11.9], "RPBE": [0.02, 0.07, 11.6, 11.7, 11.8], "bonds_at_the_saddle": "Ni–C 2.65 Å", "log10_prefactor": 12.4}, {"step": "cyclo[C(CHCH3)CHCHCHCH]* → cyclo[C(CHCH3)CHCHCHCH](g)", "times": "2", "values": "as above"}, {"step": "2 H* → H2*", "values": "as above"}, {"step": "H2* → H2(g)", "values": "as above"}, {"step": "Ni* → Ni(s)", "values": "as above"}]}, "by_thermodynamics": {"about": "Each reactant's most favourable overall reaction by itself or with the film, whatever its rate, among the calculated solids and this network's gases, by rev-vdW-DF2's free energy at 300 °C.", "Ni(EtCp)2": {"reaction": "15 NiSi2(s) + Ni(EtCp)2(g) → 16 NiSi(s) + 14 SiC(s) + 9 H2(g)", "electronic energy, and free energy at 200, 300 and 400 °C with each gas at 1 bar, in eV": {"rev-vdW-DF2": [-9.61, -14.82, -15.48, -16.17], "r²SCAN+rVV10": [-8.69, -13.9, -14.57, -15.25], "optB88-vdW": [-11.06, -16.27, -16.93, -17.62], "RPBE": [-4.65, -9.86, -10.52, -11.21]}, "agreement": "The functionals agree on the sign at 300 °C, where they differ by up to 6.41 eV, or 45% of its mean size."}, "Si3H8": {"reaction": "Si3H8(g) → 3 Si(s) + 4 H2(g)", "electronic energy, and free energy at 200, 300 and 400 °C with each gas at 1 bar, in eV": {"rev-vdW-DF2": [-0.87, -2.29, -2.55, -2.82], "r²SCAN+rVV10": [-0.72, -2.15, -2.41, -2.68], "optB88-vdW": [-0.78, -2.2, -2.47, -2.74], "RPBE": [-0.21, -1.63, -1.89, -2.16]}, "agreement": "The functionals agree on the sign at 300 °C, where they differ by up to 0.66 eV, or 28% of its mean size."}}, "decomposition_in_the_gas": {"method": "Single points in Gaussian bases in our DFT code, on PBE0-D3(BJ) structures, for the single steps that a search with the learned potential OrbMol-v2 found likeliest. Saddles have transition-state theory's rates, and bonds that break without one a ceiling, from rejoining at every collision. The rates are for 10 Pa of the vapour in 100 Pa of N2, and are forward ones alone, so less is lost where the products rejoin. Surfaces, chains and routes of several steps aren't counted, and can be far faster. Against 5 measured rates of silanes' and aluminium alkyls' eliminations at high pressure, the rates were off by a mean factor of 18.1 in ωB97M-V, 19.8 in PBE0-D3(BJ) and 86.0 in r²SCAN-D4. As free-energy barriers, in ωB97M-V, 8 differences between them of over 0.2 eV (0.68 on average) were 29% off, and 100% had the right sign. So ωB97M-V missed our pass mark (tenfold, with differences under 50% off and 85% right in sign). No transition metal's rate was checked, nor the slowing at low pressure. These rates aren't in the simulation.", "Ni(EtCp)2": {"fastest_at_400_°C": "Ni(EtCp)2 → NiH(EtCp) + cyclo[C(CHCH3)CHCHCHCH]", "log10 of a ceiling on the calculated channels' forward rate per second at 200, 300 and 400 °C": {"ωB97M-V": [-12.8, -8.1, -4.6], "PBE0-D3(BJ)": [-11.4, -7.0, -3.7], "r²SCAN-D4": [-8.5, -4.0, -0.8], "ωB97M(2)": [-11.2, -6.0, -2.4]}}, "Si3H8": {"fastest_at_400_°C": "Si3H8 → SiH3SiH + SiH4", "log10 of a ceiling on the calculated channels' forward rate per second at 200, 300 and 400 °C": {"ωB97M-V": [-6.4, -2.3, 0.6], "PBE0-D3(BJ)": [-8.8, -4.2, -1.2], "r²SCAN-D4": [-8.9, -4.2, -1.1], "ωB97M(2)": [-6.9, -2.7, 0.2], "CCSD(T)": [-7.0, -2.7, 0.2]}}}}, "simulated_growth": {"about": "Simulated every 25 °C. Growth is the metal's atoms a nm² in the last cycle, and counts from 0.15. It's unlimited, as in chemical vapour deposition, if it's over 30 or if a dose of the precursor by itself still deposits over a quarter as much after 200 to 1,900 s of it, on the shared steps, which lack any traps or routes that this cycle's add. That deposit may then still be changing, by tenfold or more. What one reactant deposits otherwise is named at about that share, and etching is a net loss of the metal. Such rates assume an endless supply of gas. Self-limited growth needn't be saturated, since the cycle may clear the residues that stop a reactant by itself. A window is where growth is self-limited, the metal's share of the deposit is within 9 at.% of the film's, the precursor doesn't go on depositing with its residues, and no foreign solid is named. One is named only if it's favoured at the end of every dose (in unlimited growth, of the precursor's), among the elements and the incomplete set of compounds, nearly all binary, that were calculated. The face also has to hold over one atom a nm² of each of its foreign elements, even if only in whole ligands, so a solid may be favoured within a window too. Of several, the one that gains most for each of its atoms is named, though another may be more stable. Where the cycles swing, and no solid passes that test in all of them, one that passes it in over half of them is named. Wherever growth passed those tests as self-limited, up to five cycles were also run with the precursor's dose 100 times as long, and likewise with that of any co-reactant with Al or Zn. The precursor's part of a deposit is its metal, and that co-reactant's is all the rest. Unless that part was then under 4.5 atoms a nm², or under 7.5 times the usual growth, whole runs followed with the dose 10 and 100 times as long, and one that swings gives its mean. A rise from one length to the next is steep if each usual dose's length adds over 0.15 atoms a nm², and over a quarter of the usual growth. Growth doesn't count as self-limited where that part passes 45 atoms a nm² (80 for the precursor on a metal, with a co-reactant of Si or B, or with one of Al or Zn where the precursor alone deposits under 0.15) with or after a steep rise, even if it then levels off. Where the hundredfold dose gave under 45, but over 13.5 and over 22.5 times the usual growth, a dose 1,000 times as long was run too, which counts only if its own rise is steep. All those runs start from the clean face, which a longer dose can poison sooner, so a rise can be missed. The amounts are given up to 400 °C, and not for the further runs. All four functionals put every checked deposition from a halide, a carbonyl or RuO4 too far uphill, by about half of its enthalpy's mean size, so a lack of growth, or etching, may be false even where they agree.", "doubt": "Any metal from the precursor by itself grows at this compound face's rates, though it would soon cover the face, so such growth may be false. The precursor's carbon has no sink in the model's main runs, so any that stays shuts the face, and limits the growth by assumption. A lack of deposition by the precursor alone, or a window's upper end, is therefore no sign that it's stable. In the other limit, if its carbon can also become graphite with no barrier, which may be too easy, the precursor alone first goes on depositing at 150 °C in rev-vdW-DF2. Only bare C atoms and chains become graphite, so any other fragments can jam the face, and delay that by over 100 K. Growth counts as self-limited at 500 to 525 °C in r²SCAN+rVV10, though it's unlimited at a lower temperature. Only thresholds tell the two apart, so it may still rise in step with the dose. At 50 °C in optB88-vdW, where no growth is given, Ni starts to deposit within 200 more cycles, though perhaps not as the pure film. A functional was run so long at one temperature at most, so growth may start late at others too. In rev-vdW-DF2 at 225 to 375 °C a dose converts or removes nearly all of the main solid in the one layer within reach, so with a deeper reach it might go on. Near or below the simulated amounts of Ni*, DFT's layers rebuild the face or react, so their saturation is unsure, and a real face may go on reacting.", "rev-vdW-DF2": {"°C": [100, 150, 200, 250, 300, 350, 400], "Ni in a cycle": [0.54, 1.6, 12, 70, 130, 340, 830], "Si in a cycle": [1.1, 3.2, 23, 140, 270, 680, 1700], "Ni from the precursor alone, with no sink for its carbon": [0.02, 0.21, 2.0, 13, 68, 270, 760], "Ni from the precursor alone, if its residues can form solids, and its carbon graphite, with no barrier": [0.02, 0.21, 2.0, 13, 68, 270, 750], "atoms a nm² in a cycle with longer doses of Ni(EtCp)2": {"100 °C": {"times as long": [1, 10, 100], "Ni": [0.54, 5.2, 11], "Si": [1.1, 8.0, 12]}, "125 °C": {"times as long": [1, 10, 100, 1000], "Ni": [0.47, 7.2, 28, 74], "Si": [0.94, 14, 33, 77]}, "150 °C": {"times as long": [1, 10, 100], "Ni": [1.6, 12, 47], "Si": [3.2, 23, 71]}, "175 °C": {"times as long": [1, 10, 100], "Ni": [4.5, 35, 96], "Si": [9.1, 70, 190]}, "200 °C": {"times as long": [1, 10, 100], "Ni": [12, 80, 240], "Si": [23, 160, 470]}}, "still_changing_in_the_last_cycle": "100 °C", "where_the_layer_swings_from_cycle_to_cycle_so_that_the_last_ones'_mean_is_given": "425 °C", "C left in broken ligands by its first dose": [18, 17, 15, 14, 7.8, 2.4, 0.48], "at_50_°C_where_the_cycles_give_no_growth": {"left_on_each_nm2": {"H*": 7.9, "cyclo[C(CHCH3)CHCHCHCH]*": 2.5, "SiH3*": 2.3, "SiH2SiH2*": 1.7}, "most_limiting_step": "cyclo[C(CHCH3)CHCHCHCH]* + H* → (EtCp)*, in the dose and purge of Si3H8. Its barrier on the bare face is 1.11 eV. Made ten times faster both ways, it raises the growth a few cycles later from 0.12 to 0.2, the most of 15 tried that pile up no residue. Over the last 20 of 200 more cycles the mean growth is 0.19 with that haste, and 0.12 without."}}, "r²SCAN+rVV10": {"outcomes": {"50 °C": "no growth of NiSi2", "75 to 125 °C": "self-limited growth", "150 °C": "self-limited growth, off the film's composition", "175 to 225 °C": "self-limited growth", "250 to 300 °C": "growth; the deposit rises steeply with a longer dose of Ni(EtCp)2, to several layers", "325 °C": "growth; a dose converts or removes nearly all of the main solid within reach, so the amounts may depend on that assumed depth; the deposit rises steeply with a longer dose of Ni(EtCp)2, to several layers", "350 to 475 °C": "unlimited growth, with solid C favoured; a dose converts or removes nearly all of the main solid within reach, so the amounts may depend on that assumed depth", "500 to 525 °C": "self-limited growth, with solid SiC favoured", "550 to 650 °C": "unlimited growth, with solid SiC favoured"}, "°C": [100, 150, 200, 250, 300, 350, 400], "Ni in a cycle": [0.83, 5.1, 4.3, 2.7, 11, 50, 95], "Si in a cycle": [1.5, 6.9, 8.6, 5.4, 23, 100, 190], "Ni from the precursor alone, with no sink for its carbon": [0, 0.0096, 0.02, 0.14, 1.1, 6.1, 22], "Ni from the precursor alone, if its residues can form solids, and its carbon graphite, with no barrier": [0, 0.0096, 0.02, 0.14, 1.1, 6.1, 22], "atoms a nm² in a cycle with longer doses of Ni(EtCp)2": {"225 °C": {"times as long": [1, 10, 100, 1000], "Ni": [1.6, 7.6, 36, 76], "Si": [3.1, 15, 65, 93]}, "250 °C": {"times as long": [1, 10, 100], "Ni": [2.7, 16, 70], "Si": [5.4, 31, 140]}, "275 °C": {"times as long": [1, 10, 100], "Ni": [5.3, 40, 120], "Si": [11, 81, 230]}, "300 °C": {"times as long": [1, 10, 100], "Ni": [11, 79, 180], "Si": [23, 160, 360]}, "325 °C": {"times as long": [1, 10, 100], "Ni": [25, 100, 320], "Si": [50, 200, 650]}}, "still_changing_in_the_last_cycle": "475 to 575 °C", "C left in broken ligands by its first dose": [18, 18, 18, 15, 11, 5.6, 5.2], "at_50_°C_where_the_cycles_give_no_growth": {"left_on_each_nm2": {"H*": 7.9, "SiH3*": 3.9, "cyclo[C(CHCH3)CHCHCHCH]*": 2.6}, "most_limiting_step": "cyclo[C(CHCH3)CHCHCHCH]* + H* → (EtCp)*, in the dose and purge of Si3H8. Its barrier on the bare face is 1.22 eV. Made ten times faster both ways, it raises the growth a few cycles later from 0.02 to 0.05, the most of 9 tried that pile up no residue. Over the last 20 of 200 more cycles the mean growth is 0.046 with that haste, and 0.021 without."}}, "optB88-vdW": {"outcomes": {"50 °C": "no growth of NiSi2", "75 to 100 °C": "self-limited growth, off the film's composition", "125 °C": "self-limited growth; a dose converts or removes nearly all of the main solid within reach, so the amounts may depend on that assumed depth", "150 °C": "growth; the deposit rises steeply with a longer dose of Ni(EtCp)2, to several layers", "175 °C": "unlimited growth", "200 to 250 °C": "unlimited growth; a dose converts or removes nearly all of the main solid within reach, so the amounts may depend on that assumed depth", "275 °C": "unlimited growth, with solid C favoured; a dose converts or removes nearly all of the main solid within reach, so the amounts may depend on that assumed depth", "300 to 325 °C": "unlimited growth; a dose converts or removes nearly all of the main solid within reach, so the amounts may depend on that assumed depth", "350 to 375 °C": "unlimited growth", "400 to 500 °C": "unlimited growth, off the film's composition", "525 to 600 °C": "unlimited growth, off the film's composition, with solid C favoured; a dose converts or removes nearly all of the main solid within reach, so the amounts may depend on that assumed depth", "625 to 650 °C": "unlimited growth, with solid C favoured; a dose converts or removes nearly all of the main solid within reach, so the amounts may depend on that assumed depth"}, "°C": [100, 150, 200, 250, 300, 350, 400], "Ni in a cycle": [1.2, 3.9, 20, 95, 260, 770, 2100], "Si in a cycle": [1.5, 7.8, 40, 190, 510, 1400, 2700], "Ni from the precursor alone, with no sink for its carbon": [0.098, 0.92, 7.1, 44, 200, 740, 2000], "Ni from the precursor alone, if its residues can form solids, and its carbon graphite, with no barrier": [0.098, 0.92, 7.1, 44, 200, 740, 2000], "atoms a nm² in a cycle with longer doses of Ni(EtCp)2": {"100 °C": {"times as long": [1, 10, 100], "Ni": [1.2, 7.1, 17], "Si": [1.5, 7.3, 12]}, "125 °C": {"times as long": [1, 10, 100], "Ni": [3.3, 12, 40], "Si": [5.3, 12, 34]}, "150 °C": {"times as long": [1, 10, 100], "Ni": [3.9, 24, 100], "Si": [7.8, 28, 100]}}, "C left in broken ligands by its first dose": [24, 17, 13, 13, 7.0, 1.6, 0.19], "at_50_°C_where_the_cycles_give_no_growth": {"left_on_each_nm2": {"H*": 7.8, "SiH3*": 3.9, "cyclo[C(CHCH3)CHCHCHCH]*": 3.5, "SiH2SiH2*": 0.34}, "Ni in a cycle, as the mean of the last 20 of 200 more": 0.43, "most_limiting_step": "None was confirmed. Making (EtCp)* + H* → EtCpH* ten times faster both ways raises the growth a few cycles later from 0.038 to 0.083, the most of 11 tried that pile up no residue, but that gain fades. Over the last 20 of 200 more cycles the mean growth is 0.49 with that haste, and 0.43 without. No other step was followed so long."}}, "RPBE": {"outcomes": {"50 to 650 °C": "no growth of NiSi2"}, "°C": [100, 150, 200, 250, 300, 350, 400], "Ni in a cycle": [0, 0, 0, 0, 0, 0, 0], "Si in a cycle": [0, 0, 0, 0, 0, 0, 0], "Ni from the precursor alone, with no sink for its carbon": [0, 0, 0, 0, 0, 0, 0], "Ni from the precursor alone, if its residues can form solids, and its carbon graphite, with no barrier": [0, 0, 0, 0, 0, 0, 0], "C left in broken ligands by its first dose": [0, 0, 0, 0, 0, 0, 0], "at_400_°C_where_the_cycles_give_no_growth": {"left_on_each_nm2": {"Si*": 1.5}, "most_limiting_step": "Ni(EtCp)2* → Ni(cyclo[C(CHCH3)CHCHCHCH])(EtCp)* + H*, in the dose and purge of Ni(EtCp)2. Its barrier on the bare face is 0.62 eV. Made ten times faster both ways, it raises the growth a few cycles later from 1.2e-05 to 0.00012, the most of 13 tried that pile up no residue. Over the last 20 of 200 more cycles the mean growth is 0.00012 with that haste, and 1.2e-05 without."}}}, "one_simulated_cycle": {"about": "Cycle 22 of rev-vdW-DF2's simulation at 150 °C, on each nm². Only the largest amounts are given.", "doses": [{"dose": "Ni(EtCp)2", "gases_given_off_less_taken_up": {"Ni(EtCp)2(g)": -1.6, "cyclo[C(CHCH3)CHCHCHCH](g)": 1.5, "H2(g)": 0.75, "EtCpH(g)": 0.51, "cyclo[C(CH2CH3)CH2CH2CH2CH](g)": 0.097}, "left_after_its_purge": {"Si*": 12, "H*": 3.4, "cyclo[C(CHCH3)CHCHCHCH]*": 2.4}, "change_in_solids": {"NiSi2(s)": 1.6}}, {"dose": "Si3H8", "gases_given_off_less_taken_up": {"H2(g)": 2.6, "Si3H8(g)": -1.1, "cyclo[C(CH2CH3)CH2CH2CH2CH](g)": 0.68, "EtCpH(g)": 0.51}, "left_after_its_purge": {"Si*": 16, "H*": 3.0, "cyclo[C(CHCH3)CHCHCHCH]*": 1.2}, "change_in_solids": {}}]}, "simulated_window_up_to_400_°C": {"rev-vdW-DF2": "75 to 125 °C", "r²SCAN+rVV10": "75 to 125 and 175 to 225 °C", "optB88-vdW": "125 °C", "RPBE": "none", "agreement": "The functionals disagree on whether there is one.", "rev-vdW-DF2, if every adsorbate crowds every other": "175 to 225 °C", "what the precursor's own deposition leaves of each window if its carbon can also become graphite with no barrier": {"rev-vdW-DF2": "75 to 125 °C", "r²SCAN+rVV10": "75 to 125 and 175 to 225 °C", "optB88-vdW": "125 °C"}, "self-limited growth, without the window's other conditions": {"rev-vdW-DF2": "75 to 125 °C", "r²SCAN+rVV10": "75 to 225 °C", "optB88-vdW": "75 to 125 °C", "RPBE": "none"}}}